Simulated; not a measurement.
{"formula": "LuAg6O8Cl", "space_group": "Fm-3m", "property": "electric field gradients and quadrupole couplings", "method": {"name": "r²SCAN", "program": "dft", "known_error": "In our tests on 74 crystals, 83 quadrupole couplings of various elements lay typically 10% from the measured ones, and within 25% four times in five, though small ones can be far off."}, "notes": ["The gradients are for atoms at rest. Vzz is the tensor's principal value of largest size. A coupling is the size of eQVzz/h, for the isotope's tabulated quadrupole moment Q (Stone, IAEA, INDC(NDS)-0833, 2021).", "Spin–orbit coupling is left out, which can move the gradients at and beside Lu. In our tests it moved some heavy elements' by next to nothing, and Bi's in Bi₂Se₃ by over half."], "caution": "Some of these results are doubtful; see the notes after them.", "values": {"sites": {"Ag": {"Vzz_1e21_V_per_m2": -4.45, "asymmetry": 0.82}, "Lu": {"Vzz_1e21_V_per_m2": 0.0}, "Cl": {"Vzz_1e21_V_per_m2": 0.0}, "O": {"Vzz_1e21_V_per_m2": -11.0, "asymmetry": 0.0, "Vzz_axis": "along ⟨111⟩", "isotope": "17O", "quadrupole_coupling_size_MHz": 6.81, "highest_NQR_line_MHz": 2.04}}}, "structure": {"cell": {"a": 9.86}, "sites": [["Ag", "24d", 0, 0.25, 0.25], ["Lu", "4a", 0, 0, 0], ["Cl", "4b", 0.5, 0.5, 0.5], ["O", "32f", 0.1373, 0.1373, 0.1373]], "relaxed_in": "r²SCAN", "starting_structure": "a guess, made by putting other elements into another crystal's structure, and relaxing or resizing it with learned potentials"}, "ground_state": {"method": "r²SCAN", "program": "dft", "energy_above_hull_meV_per_atom": 0, "magnetic_order": "none"}, "notes_on_the_results": {"notes": ["Among the atoms of O, Vzz lies along 4 different directions.", "By Löwdin's projections, O's p orbital along the axis of Vzz holds 1.82 electrons, and the two across it 1.58 each on average. These counts move charge from anions to cations, so they compare only between sites with like neighbours, and to about 0.03 electron. In our tests such counts followed large changes of a gradient, but not always those of about 10%.", "At Ag, a coarser mesh of k-points may change the gradient by up to a quarter, or by 0.04 × 10²¹ V/m² where it is small.", "Where the asymmetry is near 1, Vzz's sign and axis say little.", "The remaining notes are on the crystal's structure and ground state.", "By the formula's charges, there are holes on its Ag or its anions, which r²SCAN may spread too far. So the real crystal may have moments or a gap, as most other salts with such holes do in our calculations."]}, "run_times": {"this_property": ["r²SCAN single point with electric field gradients, 2 runs (16 atoms): 20 s (7×7×7 k-mesh) and 33 s (9×9×9 k-mesh) on 4 vCPUs (Intel Xeon).", "r²SCAN single point (16 atoms, 7×7×7 k-mesh): 31 s on 4 vCPUs (Intel Xeon).", "Together these used 5.6 vCPU-minutes."]}}